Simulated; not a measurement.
{"formula": "Ba3FeSn2O9", "space_group": "P-3m1", "property": "Mössbauer parameters", "of": {"nucleus": "119Sn"}, "method": {"name": "r²SCAN", "program": "dft", "known_error": "In our tests its isomer shifts missed 27 measured ones by 0.12 mm/s on average, and its splittings were typically a quarter off, and too large for tin(II)."}, "notes": ["The parameters are for atoms at rest. Velocities are for the γ ray of 23.87 keV. They are calculated without the U, on the structure and in the magnetic order that r²SCAN+U gave. The splitting has the sign of eQVzz, for the excited level's tabulated quadrupole moment Q of −132 mb (Stone, IAEA, INDC(NDS)-0833, 2021).", "The hyperfine field rests on the calculated magnetic order, leaves out its orbital and dipolar parts, and isn't given as a value. At Sb in Pd₂MnSb it was 15% too large (Phys. Rev. C 13, OSTI 7362589).", "The isomer shift is against CaSnO₃ or SnO₂, from the density at the nucleus by a straight line that is fitted to the measured shifts of 27 sites. How well it ranks similar crystals hasn't been tested.", "Spin–orbit coupling is left out, which can move the gradients at and beside Sn. In our tests it moved some heavy elements' by next to nothing, and Bi's in Bi₂Se₃ by over half.", "The gradients are those of the magnetic state, whose order, uneven filling of the orbitals or slight distortion can give a site a gradient or an asymmetry that the structure's symmetry forbids.", "The remaining notes are on the crystal's structure and ground state.", "r²SCAN+U can choose the wrong magnetic order, or give one to a crystal that really has none."], "caution": "The crystal's structure or ground state is in some doubt; see the notes after the results.", "values": {"sites": {"Sn": {"isomer_shift_mm_per_s": 0.14, "quadrupole_splitting_mm_per_s": 0.09, "Vzz_1e21_V_per_m2": -1.04, "asymmetry": 0, "Vzz_axis": "along c", "contact_hyperfine_field_T": null}}}, "structure": {"cell": {"a": 5.766, "c": 7.081}, "sites": [["Ba", "1a", 0, 0, 0], ["Ba", "2d", "1/3", "2/3", 0.3383], ["Fe", "1b", 0, 0, 0.5], ["Sn", "2d", "1/3", "2/3", 0.8301], ["O", "3e", 0.5, 0, 0], ["O", "6i", 0.1632, 0.8368, 0.6615]], "relaxed_in": "r²SCAN+U (U = 2.5 eV on Fe)", "starting_structure": "a calculated one from the Alexandria database"}, "ground_state": {"method": "r²SCAN+U", "program": "dft", "energy_above_hull_meV_per_atom": 43, "magnetic_order": "ferromagnetic"}, "notes_on_the_results": {"notes": ["At Sn the calculation gives a contact hyperfine field of +45.2 T, counted as positive along the crystal's net spin moment.", "By Löwdin's projections, Sn's valence shell holds 0.76 s and 1.51 p electrons, of which the p orbital along the axis of Vzz holds 0.50 electrons, and the two across it 0.50 each on average. These counts move charge from anions to cations, so they compare only between sites with like neighbours, and to about 0.03 electron. In our tests an imbalance of under 0.2 electron followed the gradient poorly. In a few test crystals an s electron was worth about +3.6 mm/s of shift, and a p electron −0.4.", "The remaining notes are on the crystal's structure and ground state.", "The Fe ions lie on a symmetry axis and, by a rough count from the net moment, may have their d level partly filled, and no run started from a Jahn–Teller distortion that alternates from ion to ion. So r²SCAN+U could have missed a gap that needs such a distortion, or an order of the orbitals or charges.", "The electrons with a U may settle in several states, and this is the lowest that a search found in this cell.", "The ground state's Fermi level lies about 0.5 eV below a gap of about 1.7 eV, with 1 hole between them for every 15 atoms.", "The crystal comes out as a metal with its U, which suits insulators: a U favours moments, and an order of charges or orbitals that would open a gap can be missed."]}, "run_times": {"this_property": ["r²SCAN single point (15 atoms, 4×4×4 k-mesh, spin-polarised): 16 s on 4 vCPUs (AMD EPYC).", "r²SCAN single point, 2 runs (15 atoms, 525 k-points, spin-polarised): 21 to 25 s each on 16 vCPUs (AMD EPYC).", "r²SCAN single point with electric field gradients, 2 runs (15 atoms, spin-polarised): 21 s (525 k-points) and 45 s (972 k-points) on 16 vCPUs (AMD EPYC).", "Together these used 31 vCPU-minutes."]}}